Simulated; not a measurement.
{"formula": "LaGa2AlS6", "space_group": "C2/c", "property": "spin–orbit splittings at the band edges", "method": {"name": "r²SCAN with spin–orbit coupling", "program": "dft", "known_error": "In our tests on 11 semiconductors with no atom heavier than tellurium, r²SCAN's split-off energies were typically 5% under the measured ones (in Carrier and Wei, arXiv:cond-mat/0403409), while its gaps are usually too narrow, and its spin splittings have had only one test against measurement (Sakano et al., arXiv:1205.3005)."}, "notes": ["The bands, and so the gap, were made self-consistent with spin–orbit coupling, with no atom moved.", "The crystal has an inversion, which with time reversal keeps every level twofold, so no band's spins are split.", "Coordinates of k are in the reciprocal axes of the conventional cell.", "The remaining notes are on the crystal's structure and ground state.", "The gap in r²SCAN is typically 20 to 30% too narrow, by our tests."], "values": {"r²SCAN_gap_without_the_coupling_eV": 2.57, "r²SCAN_gap_with_the_coupling_eV": 2.57, "valence_top_at": "Γ", "conduction_bottom_at": "near k = (0.47, 0, −0.26)", "valence_spin_splitting_meV": 0, "valence_spin_splitting_coefficient_α_eV_Å": 0, "conduction_spin_splitting_meV": 0, "conduction_spin_splitting_coefficient_α_eV_Å": 0}, "structure": {"cell": {"a": 12.976, "b": 10.969, "c": 7.282, "beta": 114.81}, "sites": [["La", "4e", 0, 0.1698, 0.25], ["Ga", "8f", 0.1912, 0.4409, 0.1844], ["Al", "4e", 0, 0.814, 0.25], ["S", "8f", 0.1116, 0.0611, 0.6597], ["S", "8f", 0.1291, 0.2556, 0.0415], ["S", "8f", 0.1447, 0.4073, 0.4532]], "relaxed_in": "r²SCAN", "starting_structure": "a calculated one from the Alexandria database"}, "ground_state": {"method": "r²SCAN", "program": "dft", "energy_above_hull_meV_per_atom": 93, "magnetic_order": "none"}, "notes_on_the_results": {"notes": ["Without the coupling, neither edge is a threefold level that lies clear of the other bands, so no split-off energy is given."]}, "run_times": {"this_property": ["r²SCAN+SOC single point with band energies (20 atoms, 24 k-points, with a search for the band edges over many further k-points): 22 s on 16 vCPUs (AMD EPYC)."]}}